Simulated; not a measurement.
{"formula": "Cs2H6TeO6Cl2", "space_group": "P2_1/c", "property": "electric field gradients and quadrupole couplings", "method": {"name": "r²SCAN", "program": "dft", "known_error": "In our tests on 74 crystals, 83 quadrupole couplings of various elements lay typically 10% from the measured ones, and within 25% four times in five, though small ones can be far off."}, "notes": ["The gradients are for atoms at rest. Vzz is the tensor's principal value of largest size. A coupling is the size of eQVzz/h, for the isotope's tabulated quadrupole moment Q (Stone, IAEA, INDC(NDS)-0833, 2021). A site's number counts its element's sites in the structure's order.", "Spin–orbit coupling is left out, which can move the gradients at and beside Te. In our tests it moved some heavy elements' by next to nothing, and Bi's in Bi₂Se₃ by over half.", "Our tests had no ²H. Where water or a CH₃, NH₃ or NH₄ group turns, a measured coupling is an average, and can be far smaller.", "The remaining notes are on the crystal's structure and ground state.", "The gap in r²SCAN is typically 20 to 30% too narrow, by our tests."], "caution": "Some of these results are doubtful; see the notes after them.", "values": {"sites": {"Cs": {"Vzz_1e21_V_per_m2": 4.18, "asymmetry": 0.69, "isotope": "133Cs", "quadrupole_coupling_size_MHz": 0.347, "highest_NQR_line_MHz": 0.071}, "H1": {"Vzz_1e21_V_per_m2": 3.3, "asymmetry": 0.11, "isotope": "2H", "quadrupole_coupling_size_MHz": 0.228, "highest_NQR_line_MHz": 0.177}, "H2": {"Vzz_1e21_V_per_m2": 3.56, "asymmetry": 0.1, "isotope": "2H", "quadrupole_coupling_size_MHz": 0.246, "highest_NQR_line_MHz": 0.191}, "H3": {"Vzz_1e21_V_per_m2": 3.59, "asymmetry": 0.11, "isotope": "2H", "quadrupole_coupling_size_MHz": 0.248, "highest_NQR_line_MHz": 0.193}, "Te": {"Vzz_1e21_V_per_m2": -5.1, "asymmetry": 0.53}, "Cl": {"Vzz_1e21_V_per_m2": -1.96, "asymmetry": 0.61, "Vzz_axis": "at 85° to the line to its nearest atom, an H", "isotope": "35Cl", "quadrupole_coupling_size_MHz": 3.88, "highest_NQR_line_MHz": 2.05}, "O1": {"Vzz_1e21_V_per_m2": -12.8, "asymmetry": 0.9, "isotope": "17O", "quadrupole_coupling_size_MHz": 7.9, "highest_NQR_line_MHz": 2.13}, "O2": {"Vzz_1e21_V_per_m2": -13.0, "asymmetry": 0.88, "isotope": "17O", "quadrupole_coupling_size_MHz": 8.08, "highest_NQR_line_MHz": 2.18}, "O3": {"Vzz_1e21_V_per_m2": -13.2, "asymmetry": 0.88, "isotope": "17O", "quadrupole_coupling_size_MHz": 8.17, "highest_NQR_line_MHz": 2.2}}}, "structure": {"cell": {"a": 6.282, "b": 11.191, "c": 7.923, "beta": 107.83}, "sites": [["Cs", "4e", 0.2417, 0.1301, 0.5577], ["H", "4e", 0.1556, 0.6429, 0.3315], ["H", "4e", 0.2188, 0.6534, 0.6999], ["H", "4e", 0.3821, 0.0795, 0.0744], ["Te", "2a", 0, 0, 0], ["Cl", "4e", 0.3774, 0.6692, 0.1877], ["O", "4e", 0.0168, 0.6406, 0.3654], ["O", "4e", 0.1733, 0.5723, 0.7213], ["O", "4e", 0.2643, 0.0674, 0.9613]], "relaxed_in": "r²SCAN", "starting_structure": "a measured one from the Crystallography Open Database"}, "ground_state": {"method": "r²SCAN", "program": "dft", "energy_above_hull_meV_per_atom": 0, "magnetic_order": "none"}, "notes_on_the_results": {"notes": ["By Löwdin's projections, Cl's p orbital along the axis of Vzz holds 1.85 electrons, and the two across it 1.84 each on average. These counts move charge from anions to cations, so they compare only between sites with like neighbours, and to about 0.03 electron. In our tests an imbalance of under 0.2 electron followed the gradient poorly.", "Where the asymmetry is near 1, Vzz's sign and axis say little."]}, "run_times": {"this_property": ["r²SCAN single point with electric field gradients (34 atoms, 90 k-points): 15 s on 16 vCPUs (AMD EPYC).", "r²SCAN single point (34 atoms, 90 k-points): 22 s on 16 vCPUs (AMD EPYC).", "Together these used 9.9 vCPU-minutes."]}}